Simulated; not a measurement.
{"formula": "Ca3Rh2Ga3", "space_group": "Pnma", "property": "phonon-limited electrical resistivity", "method": {"name": "Harmonic phonons and their coupling to the electrons by linear response in PBEsol, without spin–orbit coupling, and then the Boltzmann equation, whose result our own script scales to the converged plasma energy", "program": "dft", "known_error": "In our tests on 16 compounds, which were without spin–orbit coupling, it gave 0.45 to 1.6 times the measured resistivities, and typically 0.75 times."}, "notes": ["The mesh of phonons stands for a supercell 14 Å wide. The electrons' smearing of 0.4 eV, with which the phonons were calculated, can hide a weak charge-density wave. For the sums over the Fermi surface, the phonons and their coupling were interpolated onto a much denser mesh.", "The resistivity that is given without an axis is the inverse of the conductivity's mean over directions, the mean free path is a mean too, and the plasma energy a root mean square.", "In our tests on 19 superconductors, which were without spin–orbit coupling, λ in PBEsol missed the value inferred from experiment by a factor of 1.4 on average.", "It's in PBEsol since the DFT code's linear response in r²SCAN, as we've set it up, could have outlasted the time that we give a run."], "caution": "Some of these results are doubtful; see the notes after them.", "values": {"resistivity_300K_microohm_cm": 130, "resistivity_by_axis_300K_microohm_cm": {"a": 89, "b": 150, "c": 210}, "resistivity_rise_300K_percent_per_K": 0.35, "resistivity_77K_microohm_cm": 26, "resistivity_of_8nm_wire_along_best_of_three_axes_300K_microohm_cm": 110, "current_weighted_mean_free_path_300K_nm": 2.7, "drude_lifetime_300K_fs": 9.8, "electronic_thermal_conductivity_by_wiedemann_franz_300K_W_per_m_K": 5.5, "plasma_energy_eV": 1.9, "plasma_energy_by_axis_eV": {"a": 2.4, "b": 1.8, "c": 1.5}, "root_mean_square_fermi_speed_1e6_m_per_s": 0.24, "states_of_both_spins_at_fermi_level_per_eV_per_atom": 0.53, "electron_phonon_coupling_lambda": 0.41, "transport_electron_phonon_coupling": 0.42, "phonon_energy_below_which_half_of_the_transport_coupling_lies_meV": 10, "phonon_energy_below_which_half_of_the_resistivity_at_77K_lies_meV": 8.8}, "structure": {"cell": {"a": 8.059, "b": 14.789, "c": 5.835}, "sites": [["Ca", "4c", 0.1994, 0.25, 0.1187], ["Ca", "8d", 0.0475, 0.1085, 0.6162], ["Rh", "8d", 0.1082, 0.5956, 0.8987], ["Ga", "4c", 0.3555, 0.25, 0.5773], ["Ga", "8d", 0.1801, 0.0404, 0.1283]], "relaxed_in": "r²SCAN", "starting_structure": "a calculated one from the Materials Project"}, "ground_state": {"method": "r²SCAN", "program": "dft", "energy_above_hull_meV_per_atom": 11, "magnetic_order": "none"}, "notes_on_the_results": {"notes": ["The values aren't for the structure given, but for the one to which it relaxes again in PBEsol, where its volume is 2.5% smaller.", "In μΩ cm, the resistivity is 1207 times the transport coupling, λ_tr, over the square of the plasma energy in eV, times 0.98 for how fully 300 K excites the phonons, and times 1.02 for the rest: the current favours the states that scatter least, and the bands change within kT of the Fermi level. The rise with temperature and the value at 77 K are by Ziman's formula, which at 77 K lay 10 to 80% above the full Boltzmann equation in our tests.", "The mean free path is so short that a real crystal's resistivity would begin to saturate, below the value given. The wire is a square one along a, the best of three directions at right angles, whose walls scatter every electron diffusely. Wires in other directions may differ: in our two tests on cubic metals, they gave up to 7% more in NiAl, and about twice as much in ReO₃.", "The mean free path isn't scaled to the converged plasma energy, and its convergence with the mesh for the Fermi surface wasn't checked. With an eighth of the points on the mesh for the Fermi surface, the resistivity comes out within 1%, and the wire's differs by under 1%. The full mesh's density of states is within 3% of the converged one. The phonons' own mesh wasn't refined. At q = (0, 0.5, 0), q = (0, 0.5, 0.5), q = (0.5, 0, 0), q = (0.5, 0, 0.5), q = (0.5, 0.5, 0) and q = (0.5, 0.5, 0.5) in the reciprocal axes of the cell that is given, where a distortion would double the primitive cell, the phonons are merely interpolated, so an instability there could be missed."]}, "run_times": {"this_property": ["PBEsol single point (32 atoms, 18 k-points): 32 s on 4 vCPUs (Intel Xeon).", "PBEsol single point (32 atoms, 140 k-points): 34 s on 16 vCPUs (Intel Xeon).", "PBEsol relaxation (32 atoms, 60 k-points, 5 steps): 28 s on 16 vCPUs (Intel Xeon).", "PBEsol DFPT electron–phonon coupling with its ground state, Boltzmann resistivity and Eliashberg equations (32 atoms, 32 k-points, 4-point q-mesh, 864-point fine k- and q-mesh): 66 min on 60 vCPUs (AMD EPYC).", "Together these used 66 vCPU-hours."]}}